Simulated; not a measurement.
{"material": "AlN with Mg on 16.7% of the cation sites and Ti on 16.7% of the cation sites, as a (0001) film at -1% biaxial strain", "series": ["AlN with n Mg on cation sites and n Ti on cation sites, in a cell of 48 formula units, as a film at -1% strain: the number n changes", "AlN with 8 Mg on cation sites and 8 Ti on cation sites, in a cell of 48 formula units, as a film: the strain changes", "AlN with 8 X on cation sites and 8 Ti on cation sites, in a cell of 48 formula units, as a film at -1% strain: the element X changes", "AlN with 8 Mg on cation sites and 8 X on cation sites, in a cell of 48 formula units, as a film at -1% strain: the element X changes"], "method": "Plane-wave PAW DFT in our DFT code, with static nuclei, in a neutral periodic cell of 48 formula units, Al32Mg8Ti8N48. Structures were searched with the learned potential PET-MAD, which also proposed the steps, and relaxed on r²SCAN+rVV10's forces at the k-point (¼, ¼, ¼). Values in r²SCAN, PBEsol and LDA are each relaxed again in that functional, on its own lattice, and HSE06's are single points on the r²SCAN+rVV10 structures. Energies, gaps and charges are taken on four k-points that include Γ, after a search for lower electronic states, which also tries spin in the main method, and in the others if the gap is narrow. A gap is between the last filled and the first empty level there, a defect's included. The smooth cutoff is centred at 570 eV, or 510 eV in HSE06. The film is a bulk cell with no surfaces, whose plane is held at this strain from the same composition's stress-free wurtzite phase (positive is tensile). Its height is free. The cations are in one fixed quasi-random arrangement. Coordinations are Hoppe's effective ones, with their weighted bond lengths. The dopants' and vacancies' sites aren't searched again in the reversed state, so it can differ in energy. Uniform reversal is a climbing elastic band on which the columns of atoms along c are held in step. The atoms are otherwise free. A barrier is its top over the starting state. That top wasn't tested for a second unstable direction, so a lower way may lie beside it. The polarisation is half the charge that a reversal moves along c, by Berry phases. Those phases, and the images' and the reversed state's energies, are at (¼, ¼, ¼). The steepest slope is the field along c at which the band's own path would run downhill throughout. Nothing is relaxed in a field, so it only estimates the intrinsic coercive field. Real films switch by nuclei and moving walls, at lower fields. The free path holds no atoms, and its barrier depends on the cell's size. It was searched with PET-MAD, on which its way between the saddles rests. The other methods have only the saddle that is highest in the main one.", "known_errors": ["The checks against measurements give mean differences, for r²SCAN+rVV10 unless another method is named. Our marks were set beforehand. A value's is in brackets, and changes between compositions or stresses have to be within 50% of their size, with 80% going the right way.", "The polarisation, against the remanent one of AlScN, AlBN, AlYN, AlGdN, GaScN and ZnMgO films: 7% off on 15 values (mark 10%); the changes are 37% off; 6 of 6 go the right way. This met our marks.", "The steepest slope of a uniform reversal's energy against its polarisation, in stress-free cells, against alloy films' coercive fields: 4.0 times as large on 9 values (mark 50%). This missed our marks. In clamped AlScN it's 6 times. Films switch by nuclei and moving walls.", "That slope's relative changes, against those of coercive fields: the changes are 39% off; 12 of 14 go the right way. This met our marks.", "Barriers have no measured values. Other dopants weren't checked, nor the effects of vacancies.", "VASP's r²SCAN+rVV10 differs by 1% on 6 barriers (of 228 meV per formula unit on average).", "In undoped crystals, on 24 barriers (of 409 meV per formula unit on average), the differences from the RPA are 3% for r²SCAN+rVV10, 4% for r²SCAN, 8% for PBEsol, 4% for LDA and 2% for HSE06.", "The free path is searched twice, the second time harder, and the lower sound one is kept. ", "Our DFT code warns that the Berry phases' mesh is coarse, but 2×2×4 k-points changed 7 polarisations by 0.2% at most.", "Another quasi-random arrangement of the dopants changed 12 uniform barriers by 4% on average, and 19 meV per formula unit at most."], "starting_state": {"r²SCAN+rVV10": {"a_A": 3.154, "c_A": 5.05, "c_over_a": 1.601, "mean_u": 0.3827, "least_and_most_buckling_of_a_column_A": [0.46, 0.68], "volume_per_cation_site_A3": 21.75, "by_element": {"Al": {"coordination": 3.9, "bond_A": 1.886, "bader_charge_e": 2.5}, "Mg": {"coordination": 3.9, "bond_A": 2.038, "bader_charge_e": 1.69}, "Ti": {"coordination": 3.9, "bond_A": 1.913, "bader_charge_e": 2.03}, "N": {"coordination": 3.8, "bond_A": 1.907, "bader_charge_e": -2.29}}, "mean_stress_in_the_plane_GPa": -3.8}, "gap_eV": {"r²SCAN+rVV10": 1.79, "HSE06": 2.7}}, "uniform_reversal": {"by the layered hexagonal structure": {"motion": "Each buckled layer flattens, and buckles the other way.", "barrier_meV_per_formula_unit": {"r²SCAN+rVV10": 327.6, "r²SCAN": 335.3, "PBEsol": 292.2, "LDA": 289.2, "HSE06": 326.7}, "polarisation_uC_per_cm2": {"r²SCAN+rVV10": 129.8, "r²SCAN": 129.7, "PBEsol": 128.8, "LDA": 130.6}, "steepest_slope_as_a_field_there_and_back_MV_per_cm": {"r²SCAN+rVV10": [30.0, 29.3], "r²SCAN": [30.5, 29.7], "PBEsol": [27.3, 26.5], "LDA": [27.4, 26.8]}, "reversed_state's_energy_meV_per_formula_unit": {"r²SCAN+rVV10": -1.2, "r²SCAN": -0.9, "PBEsol": -1.2, "LDA": -1.5}, "r²SCAN+rVV10": {"anions'_mean_travel_against_the_cations_A": 1.184, "effective_charge_of_an_anion_over_that_travel_e": -2.98, "images": {"charge_switched_uC_per_cm2": [0.0, 7.5, 19.0, 36.5, 62.0, 93.7, 128.5, 163.7, 196.8, 223.1, 240.7, 252.1, 259.6], "energy_meV_per_formula_unit": [0.0, 16.6, 61.1, 131.4, 219.5, 296.7, 327.5, 296.3, 216.2, 126.3, 57.2, 14.3, -1.2], "largest_force_left_eV_per_A": 0.07}}, "top": {"r²SCAN+rVV10": {"a_A": 3.154, "c_A": 4.454, "c_over_a": 1.412, "mean_u": 0.4992, "least_and_most_buckling_of_a_column_A": [-0.01, 0.01], "volume_per_cation_site_A3": 19.18, "by_element": {"Al": {"coordination": 3.5, "bond_A": 1.82, "bader_charge_e": 2.52}, "Mg": {"coordination": 3.9, "bond_A": 1.956, "bader_charge_e": 1.7}, "Ti": {"coordination": 3.8, "bond_A": 1.884, "bader_charge_e": 2.03}, "N": {"coordination": 3.6, "bond_A": 1.848, "bader_charge_e": -2.3}}, "mean_stress_in_the_plane_GPa": -36.6}, "gap_eV": {"r²SCAN+rVV10": 0.66, "HSE06": 1.47}}}}, "lowest_free_path_found": {"search": "PET-MAD relaxed 10 paths, towards 1 reversed state. The one that was kept, by its r²SCAN+rVV10 top, began as the route by the layered hexagonal structure, taken by single columns. It has 21 high summits in PET-MAD, of which r²SCAN+rVV10 refined 1.", "barrier_meV_per_formula_unit": {"r²SCAN+rVV10": 74.2, "r²SCAN": 71.8, "PBEsol": 70.2, "LDA": 72.9, "HSE06": 70.8}, "r²SCAN+rVV10": {"barrier_eV_per_cell": 3.56, "barrier_over_the_lowest_uniform_one": 0.23, "columns_at_the_top": {"under a fifth of the way": 5, "on their way": 1, "over four fifths of the way": 18}}, "top": {"r²SCAN+rVV10": {"a_A": 3.154, "c_A": 5.087, "c_over_a": 1.613, "mean_u": 0.5669, "least_and_most_buckling_of_a_column_A": [-0.7, 0.66], "volume_per_cation_site_A3": 21.91, "by_element": {"Al": {"coordination": 3.9, "bond_A": 1.877, "bader_charge_e": 2.5}, "Mg": {"coordination": 3.9, "bond_A": 2.031, "bader_charge_e": 1.7}, "Ti": {"coordination": 3.9, "bond_A": 1.908, "bader_charge_e": 2.04}, "N": {"coordination": 3.8, "bond_A": 1.898, "bader_charge_e": -2.29}}, "mean_stress_in_the_plane_GPa": -5.7}, "gap_eV": {"r²SCAN+rVV10": 1.84, "HSE06": 2.73}}}, "changes": {"from": "AlN with Mg on 16.7% of the cation sites and Ti on 16.7% of the cation sites, as a (0001) film at 0% biaxial strain", "the barrier to uniform reversal by the layered hexagonal structure, in meV per formula unit": {"r²SCAN+rVV10": 74.6, "r²SCAN": 73.3, "PBEsol": 72.2, "LDA": 75.2, "HSE06": 73.1, "methods_agree_on_the_sign": "yes"}, "the barrier on the lowest free path found, in meV per formula unit": {"r²SCAN+rVV10": 5.6, "r²SCAN": 5.1, "PBEsol": 5.7, "LDA": 6.1, "HSE06": 4.9, "methods_agree_on_the_sign": "yes"}, "the polarisation that reverses by the layered hexagonal structure, in μC/cm²": {"r²SCAN+rVV10": 5.4, "r²SCAN": 5.2, "PBEsol": 5.6, "LDA": 5.9, "methods_agree_on_the_sign": "yes"}}, "r²SCAN+rVV10_structure_at_the_top_by_the_layered_hexagonal_structure": {"cell_A": [[9.461, 0.0, 0.0], [0.0, 10.925, 0.0], [0.0, 0.0, 8.907]], "fractional_positions": {"Al": "0.0004 0.0075 0.9730; 0.1664 0.2497 0.9763; 0.0018 0.1643 0.2232; 0.9929 0.0020 0.4680; 0.1651 0.2486 0.4655; 0.0013 0.1668 0.7180; 0.1610 0.4149 0.7164; 0.9952 0.6718 0.2229; 0.1684 0.9230 0.2209; 0.9957 0.5000 0.4666; 0.9932 0.6665 0.7189; 0.1648 0.9220 0.7207; 0.3343 0.1650 0.2316; 0.4988 0.4099 0.2209; 0.5019 0.2468 0.4864; 0.3335 0.5013 0.9559; 0.5047 0.7466 0.9486; 0.5013 0.9203 0.2126; 0.5106 0.7524 0.4943; 0.5039 0.9185 0.7299; 0.8346 0.2457 0.9609; 0.6627 0.1639 0.2220; 0.6692 0.9974 0.4683; 0.8316 0.2450 0.4806; 0.6689 0.1611 0.7212; 0.8373 0.4124 0.7165; 0.6654 0.4956 0.9515; 0.8332 0.9223 0.2006; 0.6693 0.4991 0.4909; 0.8275 0.7568 0.4757; 0.6753 0.6665 0.7272; 0.8353 0.9203 0.7404", "Mg": "0.1691 0.4156 0.2240; 0.3369 0.0002 0.9676; 0.3400 0.9995 0.4743; 0.3277 0.1628 0.7104; 0.5010 0.4169 0.7216; 0.3332 0.6736 0.7206; 0.6647 0.0002 0.9732; 0.8283 0.7537 0.9655", "Ti": "0.0004 0.4974 0.9749; 0.1661 0.7549 0.9636; 0.1617 0.7540 0.4773; 0.4976 0.2497 0.9544; 0.3378 0.6688 0.2204; 0.3345 0.4979 0.4857; 0.8297 0.4095 0.2259; 0.6685 0.6646 0.2155", "N": "0.0010 0.0004 0.2214; 0.1652 0.2427 0.2201; 0.9978 0.1674 0.4689; 0.1592 0.4180 0.4716; 0.0006 0.0031 0.7189; 0.1555 0.2555 0.7208; 0.0003 0.1711 0.9718; 0.1706 0.4178 0.9680; 0.9920 0.5070 0.2160; 0.1610 0.7535 0.2207; 0.9908 0.6645 0.4669; 0.1554 0.9157 0.4669; 0.9968 0.5016 0.7245; 0.1526 0.7548 0.7194; 0.0024 0.6639 0.9735; 0.1571 0.9171 0.9736; 0.3339 0.9990 0.2215; 0.5008 0.2484 0.2181; 0.3336 0.1779 0.4637; 0.5063 0.4149 0.4669; 0.3337 0.9866 0.7193; 0.5088 0.2445 0.7243; 0.3306 0.1743 0.9778; 0.4975 0.4230 0.9743; 0.3438 0.5039 0.2274; 0.5048 0.7521 0.2228; 0.3399 0.6723 0.4643; 0.5124 0.9093 0.4643; 0.3228 0.4996 0.7108; 0.5144 0.7500 0.7204; 0.3374 0.6657 0.9775; 0.5018 0.9029 0.9768; 0.6682 0.0009 0.2257; 0.8327 0.2427 0.2214; 0.6673 0.1658 0.4692; 0.8337 0.4130 0.4681; 0.6701 0.9987 0.7143; 0.8336 0.2486 0.7195; 0.6700 0.1735 0.9729; 0.8291 0.4114 0.9742; 0.6633 0.4924 0.2224; 0.8333 0.7556 0.2250; 0.6694 0.6617 0.4647; 0.8348 0.9177 0.4690; 0.6800 0.5026 0.7197; 0.8342 0.7530 0.7153; 0.6609 0.6561 0.9772; 0.8437 0.9238 0.9706"}}, "run_times": ["one route's r²SCAN+rVV10 relaxations and elastic bands in our DFT code, with starts and steps from PET-MAD (96 atoms): 616 s on 8 vCPUs (AMD EPYC 9755).", "a search for paths with PET-MAD, and its r²SCAN+rVV10 saddles in our DFT code, 2 runs (96 atoms): 2,941 to 6,747 s each on 16 vCPUs (AMD EPYC 9755).", "r²SCAN+rVV10 single points in our DFT code, with a search for lower electronic states and Bader charges (96 atoms): 759 s on 8 vCPUs (AMD EPYC 9755).", "the phases, bands and saddle relaxed again in r²SCAN, in our DFT code, with steps from PET-MAD (96 atoms): 409 s on 8 vCPUs (AMD EPYC 9755).", "r²SCAN single points in our DFT code, with a search for lower electronic states (96 atoms): 510 s on 8 vCPUs (AMD EPYC 9755).", "the phases, bands and saddle relaxed again in PBEsol, in our DFT code, with steps from PET-MAD (96 atoms): 344 s on 8 vCPUs (AMD EPYC 9755).", "PBEsol single points in our DFT code, with a search for lower electronic states (96 atoms): 198 s on 8 vCPUs (AMD EPYC 9755).", "the phases, bands and saddle relaxed again in LDA, in our DFT code, with steps from PET-MAD (96 atoms): 492 s on 8 vCPUs (AMD EPYC 9755).", "LDA single points in our DFT code, with a search for lower electronic states (96 atoms): 164 s on 8 vCPUs (AMD EPYC 9755).", "HSE06 single points in our DFT code, with a search for lower electronic states (96 atoms): 56 s on one H100.", "r²SCAN+rVV10 single points in our DFT code, with a search for lower electronic states and Berry phases (96 atoms): 619 s on 8 vCPUs (AMD EPYC 9845).", "r²SCAN single points in our DFT code, with a search for lower electronic states and Berry phases (96 atoms): 362 s on 8 vCPUs (AMD EPYC 9755).", "PBEsol single points in our DFT code, with a search for lower electronic states and Berry phases (96 atoms): 120 s on 8 vCPUs (AMD EPYC 9755).", "LDA single points in our DFT code, with a search for lower electronic states and Berry phases (96 atoms): 86 s on 8 vCPUs (AMD EPYC 9755)."]}